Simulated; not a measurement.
{"formula": "BaAu2ZnAl", "space_group": "I-4m2", "property": "relaxed structure and formation energy", "method": {"name": "r²SCAN", "program": "our DFT code", "known_error": "On alloys and other crystals with few anions or none in our tests, it missed measured formation enthalpies by 0.05 eV per atom and volumes by 1.5% on average. Its competing phases and elements may have used any of our builds. Put on one zero, their energies agreed within 0.13 meV per atom in nine of ten, but about one magnetic run in fifty ended in another state."}, "notes": ["A learned potential took the relaxation's first steps, and DFT finished it. No distortion of lower symmetry was looked for, except any that an order of spins or orbitals brings, so the crystal may be unstable against one.", "The values with spin–orbit coupling rest on a further run, with no atom moved. All the others leave it out. In our tests on six compounds, our DFT code and VASP differed by 0.01 eV per atom on average in the coupling's effect on the formation energy.", "The hull is built from a list of measured and predicted phases of these elements, in the same method. Most of those were relaxed by a learned potential and then loosely by DFT, which in a few left the potential's cell as it was.", "In our tests the cohesive energies of 22 transition metals missed by 0.4 eV per atom on average, and a compound carries its elements' errors in proportion.", "The states at the Fermi level are averaged over about 0.1 eV.", "The formation energy is relative to bcc Ba, fcc Au, hcp Zn and fcc Al.", "Our list of phases has no other structure of this formula, so none was compared."], "structure": {"cell": {"a": 4.479, "c": 11.494}, "sites": [["Ba", "2a", 0, 0, 0], ["Au", "4e", 0, 0, 0.3674], ["Zn", "2c", 0, 0.5, 0.25], ["Al", "2d", 0, 0.5, 0.75]], "relaxed_in": "r²SCAN", "before_relaxation": {"source": "a calculated one from the Alexandria database", "space_group": "I-4m2", "cell": {"a": 4.496, "c": 11.731}, "sites": [["Ba", "2a", 0, 0, 0], ["Au", "4e", 0, 0, 0.3695], ["Zn", "2c", 0, 0.5, 0.25], ["Al", "2d", 0, 0.5, 0.75]]}}, "values": {"formation_energy_eV_per_atom": -0.597, "energy_above_hull_meV_per_atom": 28, "cohesive_energy_eV_per_atom": 3.39, "band_gap_eV": 0.0, "states_at_fermi_level_per_eV_per_atom": 0.47, "unenhanced_sommerfeld_coefficient_mJ_per_K2_per_mol_of_atoms": 1.1, "density_g_per_cm3": 8.98, "volume_Å3_per_atom": 23.06, "magnetic_order": "none", "formation_energy_with_spin_orbit_eV_per_atom": -0.62, "band_gap_with_spin_orbit_eV": 0.0, "states_at_fermi_level_with_spin_orbit_per_eV_per_atom": 0.45, "dimensions_of_bonding": 3, "is_polar": false, "nearest_neighbours_Å": {"Au–Al": 2.61, "Au–Zn": 2.61, "Ba–Au": 3.51}, "neighbours": {"Ba": "8 Au at 3.51 Å, 4 Zn at 3.64 Å and 4 Al at 3.64 Å", "Au": "2 Zn at 2.61 Å, 2 Al at 2.61 Å, 1 Au at 3.05 Å and 4 Ba at 3.51 Å", "Zn": "4 Au at 2.61 Å, 4 Al at 3.17 Å and 4 Ba at 3.64 Å", "Al": "4 Au at 2.61 Å, 4 Zn at 3.17 Å and 4 Ba at 3.64 Å"}, "lowest_mixture_of_other_formulas": [{"formula": "BaAu3Al2", "space_group": "Pnma", "share_of_atoms": 0.321, "formation_energy_eV_per_atom": -0.714, "structure_is_by_analogy": true}, {"formula": "Ba2Au3Zn", "space_group": "Fmmm", "share_of_atoms": 0.293, "formation_energy_eV_per_atom": -0.712, "structure_is_from": "OQMD"}, {"formula": "Ba2Au5Al5", "space_group": "Amm2", "share_of_atoms": 0.223, "formation_energy_eV_per_atom": -0.685, "structure_is_by_analogy": true}, {"formula": "BaZn13", "space_group": "Fm-3c", "share_of_atoms": 0.163, "formation_energy_eV_per_atom": -0.216, "structure_is_from": "the Materials Project"}], "energy_above_that_mixture_meV_per_atom": 28}, "notes_on_the_results": {"notes": ["No lower state came from starting with parallel spins."]}, "run_times": {"relaxation_and_ground_state": ["The learned potential PET-MAD, first guess at the structure, which DFT may not use (5 atoms): 9 s on 4 vCPUs (Intel Xeon).", "Our DFT code, r²SCAN single point, 5 runs (5 atoms): from 7 s (256 k-points, light settings) to 11 s (256 k-points, spin-polarised, light settings) on 4 vCPUs (AMD EPYC), summing to 48 s.", "Our DFT code, r²SCAN relaxation (5 atoms, 400 k-points, 5 steps): 14 s on 4 vCPUs (AMD EPYC).", "Our DFT code, r²SCAN single point with band energies (5 atoms, 400 k-points, bands at 184 k-points): 24 s on 4 vCPUs (AMD EPYC).", "Our DFT code, r²SCAN single point with density of states (5 atoms, 147 k-points, 1,176-point k-mesh for the density of states): 15 s on 4 vCPUs (AMD EPYC).", "Our DFT code, r²SCAN+SOC single point with density of states (5 atoms, 147 k-points, 1,176-point k-mesh for the density of states): 14 s on 16 vCPUs (AMD EPYC).", "Together these used 11 vCPU-minutes."]}}